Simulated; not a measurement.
{"formula": "SrCa15", "space_group": "P4/mmm", "property": "surface energy and work function", "of": {"face": "(1 1 4)", "termination": "SrCa15, with SrCa15 at 3.23 Å beneath it as cut"}, "method": {"name": "r²SCAN on a slab", "program": "dft", "known_error": "In our r²SCAN tests, work functions were 0.2 eV too low on average and up to 0.7 (37 faces of 16 crystals), and five elements' mean surface energies within 21% of measurement; compounds' are untested."}, "notes": ["The surface stress is rough: in our test on one face of a metal, it went from 0.8 to 1.9 N/m with the mesh and the thickness.", "The cut breaks 19.3 Ca–Ca (3.93 to 4.04 Å) and 2.8 Sr–Ca (3.96 to 4.04 Å) bonds per nm², for the two new faces together.", "The slab is bare and stoichiometric. A learned potential (PET-OMat) chose its cut and starting positions, from which r²SCAN relaxed it. A reconstruction may have been missed, and no other thickness was tried."], "values": {"surface_energy_J_per_m2": 0.5, "work_function_eV": 3.03, "tensile_surface_stress_averaged_over_directions_N_per_m": -0.1, "outer_atoms_move_out_from_slab_middle_A": {"Ca": -0.08, "Sr": 0.13}}, "structure": {"cell": {"a": 5.606, "c": 22.376}, "sites": [["Sr", "1a", 0, 0, 0], ["Ca", "1b", 0, 0, 0.5], ["Ca", "1c", 0.5, 0.5, 0], ["Ca", "1d", 0.5, 0.5, 0.5], ["Ca", "2g", 0, 0, 0.2532], ["Ca", "2h", 0.5, 0.5, 0.2537], ["Ca", "4i", 0, 0.5, 0.13], ["Ca", "4i", 0, 0.5, 0.3767]], "relaxed_in": "r²SCAN", "starting_structure": "a guess, made by putting other elements into another crystal's structure, and relaxing or resizing it with learned potentials", "slab": {"atoms": 64, "thickness_A": 12.9, "surface_cell": {"a": 7.93, "b": 27.43, "gamma": 90.0}}}, "ground_state": {"method": "r²SCAN", "program": "dft", "energy_above_hull_meV_per_atom": 5, "magnetic_order": "none"}, "run_times": {"this_property": ["The learned potential PET-OMat, first guess at the structure, which DFT may not use (16 atoms): 7 s on 4 vCPUs (Intel Xeon).", "The learned potential PET-OMat, screening and relaxations of candidate slabs, 3 runs (at most 112 atoms): from 24 s (1 face) to 4.3 min (15 faces) on 16 vCPUs (AMD EPYC), summing to 5.3 min.", "r²SCAN relaxation in a fixed cell, 4 runs (cell with vacuum): from 31 s (16 atoms, 49 k-points, 4 steps) to 3.7 min (64 atoms, 10 k-points, 3 steps) on 16 vCPUs (Intel Xeon), summing to 7.1 min.", "r²SCAN single point, 7 runs: from 38 s (16 atoms, 300 k-points) to 3.8 min (64 atoms, 14 k-points, cell with vacuum) on 16 vCPUs (Intel Xeon), summing to 9.8 min.", "Together these used 5.9 vCPU-hours.", "These runs were for 4 cuts of its faces together."]}}